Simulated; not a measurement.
{"formula": "LiCd2InS4", "space_group": "Cm", "property": "spin–orbit splittings at the band edges", "method": {"name": "r²SCAN with spin–orbit coupling", "program": "dft", "known_error": "In our tests on 11 semiconductors with no atom heavier than tellurium, r²SCAN's split-off energies were typically 5% under the measured ones (in Carrier and Wei, arXiv:cond-mat/0403409), while its gaps are usually too narrow, and its spin splittings have had only one test against measurement (Sakano et al., arXiv:1205.3005)."}, "notes": ["The bands, and so the gap, were made self-consistent with spin–orbit coupling, with no atom moved.", "The remaining notes are on the crystal's structure and ground state.", "The gap in r²SCAN is typically 20 to 30% too narrow, by our tests."], "structure": {"cell": {"a": 15.062, "b": 4.083, "c": 7.142, "beta": 118.12}, "sites": [["Li", "2a", 0, 0, 0], ["Cd", "2a", 0.2511, 0, 0.8981], ["Cd", "2a", 0.7479, 0, 0.4192], ["In", "2a", 0.502, 0, 0.476], ["S", "2a", 0.0559, 0, 0.7131], ["S", "2a", 0.3141, 0, 0.3021], ["S", "2a", 0.5591, 0, 0.2097], ["S", "2a", 0.8188, 0, 0.8118]], "relaxed_in": "r²SCAN", "starting_structure": "a calculated one, made by putting other elements into a structure from the Materials Project or the Crystallography Open Database and relaxing it with the learned potential PET-OMat"}, "values": {"r²SCAN_gap_without_the_coupling_eV": 1.78, "r²SCAN_gap_with_the_coupling_eV": 1.77, "valence_top_at": "Γ", "conduction_bottom_at": "Γ", "valence_spin_splitting_meV": 0, "valence_spin_splitting_coefficient_α_eV_Å": 0.08, "conduction_spin_splitting_meV": 0, "conduction_spin_splitting_coefficient_α_eV_Å": "under 0.05"}, "ground_state": {"method": "r²SCAN", "program": "dft", "energy_above_hull_meV_per_atom": 21, "magnetic_order": "none"}, "notes_on_the_results": {"notes": ["Without the coupling, the valence edge at Γ has three levels within 127 meV. With it, the second pair of levels there lies 69 meV lower than the first, and the third 141 meV lower. The closest fit to one threefold level has a split-off energy of 55 meV. That doesn't count as a value, since unrelated levels can fit an energy so far under their spread by chance.", "Without the coupling, the conduction edge isn't a threefold level that lies clear of the other bands, so it gets no split-off energy.", "Spins at the valence edge: the band's two branches lie within 1 meV of each other. Near Γ they part by 2αk, with a linear coefficient α of 0.08 eV Å along [0 1 0] and next to nothing across it. The spins keep mostly to one axis, roughly along [1 0 3]. Their component along it makes up 96% of their squared length, with each direction of k weighted by its splitting squared. Rashba's pattern makes up 32% of the spins' squared length, with the same weights.", "Spins at the conduction edge: the band's two branches lie within 1 meV of each other. Near Γ they have no splitting that is linear in k, or one with a coefficient under 0.05 eV Å. The fit gives about 0.021, which is too small to be resolved here."]}, "run_times": {"this_property": ["r²SCAN+SOC single point with band energies (8 atoms, 48 k-points, with a search for the band edges over many further k-points): 37 s on 16 vCPUs (Intel Xeon)."]}}